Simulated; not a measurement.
{"material": "amorphous SiO₂/largely crystalline HfO₂ with an oxide layer of 50% C and 50% Sr", "family": "dipole layers between amorphous silica and largely crystalline hafnia", "design": {"dopant": "C", "codopant": "Sr", "share": 50}, "added_cations_1e14_per_cm2": {"C": 3.63, "Sr": 3.63}, "method": "Learned potentials made this structure. NEP89 quenched the two films, and PET-MAD relaxed them, and then, with every mass set to 25 u, melted the middle of the stack at 5000 K, held it at 3200 K for 4.5 ps, cooled it to 1400 K in 9 ps and then to 100 K, and relaxed it. r²SCAN at 500 eV (PAW, Γ point, dipole correction) then relaxed it for up to 12 steps, towards 0.12 eV/Å. Atoms tagged 0 stayed where the potentials put them, and those tagged 2 moved as one body. The undoped stacks' and crystalline oxides' values were calculated beforehand in the DFT code, with the same PAW files. A threshold shift is the vacuum step of a blank, which is the same stack with a layer of HfO₂, less this stack's. In trials with C alone, no chain of bonds joined the silica to the hafnia in 12 of 16 cells. The shift of such a cell is that of two separate faces with the oxide between them, and not of a bonded gate stack. About half of the carbon was free CO₂.", "check_against_measurements": "This method missed its check: for six elements, differences between mean shifts were 0.32 V off, where 0.25 was allowed and predicting no change gives 0.44. That supports a large change's direction, and not its size. The other quantities are unchecked. No measured shift was compared for C. Measured with Sr alone, in other stacks: the most negative of five caps of unknown dose (Kirsch et al., Applied Physics Letters, 2008), whose shifts were 0.25 to 0.6 V in size (Sivasubramani et al., VLSI Symposium 2007).", "limits": "There is no silicon channel, gate metal or fixed charge, and the layer was put at the interface by hand. The potentials have no explicit long-range electrostatics. PET-MAD's energies favour large dipoles more than r²SCAN's do, so it probably exaggerates differences between layers. The slab's free faces can set its gap. The melt's height is fixed by an assumed volume for each oxide, which the added thickness mostly repeats.", "note": "This is one small glass. Its step scatters from glass to glass by 0.6 to 1.2 V, depending on the layer, so only the mean of many is a prediction. A state's shares are as the DFT code divides it among the atoms, and another division would give other shares.", "zero_of_the_shifts": "The blank only adds HfO₂ to HfO₂, which should shift nothing, yet its vacuum step lies 0.26 ± 0.05 V from that of the stack with no layer, for an unknown cause. So the zero of these shifts is unsure by about that much, and those from the blank were mostly more negative than the measured ones.", "threshold_shift_of_all_cells_V": {"mean": -0.908, "standard_error": 0.102, "cells": 125, "mean_from_the_stack_with_no_layer": -0.639}, "r2SCAN": {"vacuum_step_hafnia_less_silica_eV": -0.83, "slab_gap_eV": 4.261, "highest_filled_state_shares": {"O": 0.95, "Si": 0.0, "Hf": 0.05, "Sr": 0.0, "C": 0.0}, "lowest_empty_state_shares": {"O": 0.38, "Si": 0.0, "Hf": 0.6, "Sr": 0.01, "C": 0.01}, "threshold_shift_V": -1.555, "largest_force_left_eV_per_angstrom": 0.105, "dopants": {"C": {"effective_coordination_number": 2.6, "oxygen_bond_angstrom": 1.245, "share_of_its_oxygens_on_Si": 0.18, "share_of_its_oxygens_on_Hf": 0.45}, "Sr": {"effective_coordination_number": 5.45, "oxygen_bond_angstrom": 2.532, "share_of_its_oxygens_on_Si": 0.52, "share_of_its_oxygens_on_Hf": 0.43}}, "Si_O_Si_bridges": 41, "oxygens_on_one_Si": 14, "O_O_bonds": 0}, "structure_from_the_learned_potentials": {"cell_angstrom": [10.5, 10.5, 30.0], "elements": "O Si Si Si O O O Si O O O Si Si O Si O Si Si Si O Si O O Si O O O Si Si O O O O O Si O O Si O O Si O O O O Si O O Si O O O O Si O Si O O O Si Si O O Si O O O O O O O O Hf O O Hf O O O O Hf O O Hf Hf O Hf O O O Hf O Hf O O O O O Hf O Hf O O O Hf O O Hf O O Hf Hf O O Hf O O O O Hf Hf O O O O Hf O Hf O O Hf O O O Hf O O O Hf O Hf O O Hf Sr O O O O O O O O C Sr Sr C C O C O Sr O O", "tags": "11100011111001000110111001011001110001011000001100101011000001110010000121212211121221122211111221212111221211112122221122111122221211222222112111111111111111111111", "positions_angstrom": [[0.237, 2.034, 17.252], [9.654, 1.972, 18.412], [6.331, 7.453, 9.262], [1.159, 3.825, 6.068], [6.919, 7.622, 6.084], [6.469, 1.469, 6.305], [10.067, 4.112, 9.988], [9.011, 3.414, 11.04], [1.628, 1.274, 12.18], [7.854, 10.07, 10.973], [5.45, 8.6, 10.013], [8.874, 3.632, 6.393], [10.361, 4.846, 8.568], [5.002, 2.932, 14.249], [3.841, 4.795, 5.872], [1.033, 4.197, 7.654], [7.846, 0.888, 6.982], [7.4, 0.814, 10.113], [4.739, 10.068, 9.95], [4.77, 3.497, 5.473], [7.455, 6.077, 11.839], [10.239, 0.804, 10.436], [3.076, 7.821, 17.556], [8.081, 8.376, 6.967], [1.217, 0.791, 8.304], [8.15, 4.615, 11.706], [1.856, 8.238, 7.485], [3.478, 10.233, 14.826], [0.702, 10.406, 9.528], [8.982, 2.022, 6.687], [10.392, 9.069, 8.937], [6.108, 5.601, 12.71], [8.254, 7.25, 12.502], [7.117, 1.687, 15.281], [2.26, 1.358, 7.202], [3.602, 4.779, 7.471], [3.718, 9.927, 8.695], [10.47, 1.148, 12.081], [2.317, 4.683, 5.279], [7.853, 2.39, 10.474], [5.883, 1.58, 14.192], [7.567, 8.204, 8.527], [1.594, 2.268, 6.053], [10.159, 4.002, 5.442], [4.715, 6.122, 5.55], [6.066, 3.047, 6.356], [7.439, 1.779, 20.911], [5.746, 0.836, 9.947], [0.318, 7.854, 7.961], [0.245, 6.421, 8.734], [1.633, 9.651, 10.717], [8.157, 9.908, 6.426], [5.012, 0.209, 14.535], [4.162, 3.597, 8.413], [9.849, 2.643, 12.185], [6.876, 2.38, 16.723], [7.372, 3.883, 5.831], [3.384, 2.216, 8.014], [7.768, 0.681, 8.568], [3.17, 9.232, 7.319], [5.41, 7.195, 6.56], [4.06, 3.885, 9.948], [6.898, 6.415, 10.347], [2.482, 10.418, 11.967], [5.585, 6.609, 8.075], [2.811, 0.039, 6.425], [3.946, 10.438, 11.317], [9.612, 7.793, 6.84], [8.996, 4.578, 7.716], [4.389, 8.449, 6.628], [5.712, 3.369, 7.928], [4.435, 5.827, 14.1], [4.18, 0.014, 24.292], [2.719, 9.766, 13.437], [5.652, 0.015, 22.907], [2.667, 0.112, 20.474], [2.888, 8.771, 24.664], [8.172, 7.013, 22.713], [7.07, 10.266, 19.115], [9.329, 8.401, 20.243], [2.224, 2.106, 17.152], [8.176, 3.514, 22.714], [5.65, 1.588, 17.42], [4.18, 3.514, 24.295], [6.764, 5.267, 23.199], [8.073, 5.228, 18.923], [2.889, 5.673, 17.802], [5.647, 7.015, 22.905], [0.081, 1.764, 24.715], [0.081, 8.766, 24.718], [6.067, 1.523, 19.348], [3.745, 3.613, 17.368], [0.399, 5.008, 19.689], [1.68, 4.062, 18.475], [9.682, 0.648, 19.328], [2.927, 0.015, 22.706], [5.328, 8.763, 24.72], [1.634, 8.828, 21.038], [9.432, 3.514, 24.295], [9.428, 5.362, 21.012], [1.514, 5.269, 23.193], [1.406, 6.631, 18.999], [9.756, 3.211, 19.509], [6.608, 7.154, 18.928], [1.517, 1.766, 23.192], [0.396, 7.018, 22.902], [1.774, 5.267, 21.09], [6.767, 1.764, 23.2], [2.36, 3.428, 15.156], [1.759, 1.702, 21.116], [6.072, 5.233, 18.362], [2.682, 7.171, 20.572], [5.652, 3.515, 22.908], [6.787, 5.344, 21.162], [1.516, 8.767, 23.191], [0.401, 0.016, 22.901], [0.079, 5.266, 24.718], [5.326, 5.266, 24.721], [2.545, 0.868, 18.612], [4.387, 4.327, 15.574], [9.43, 7.015, 24.295], [8.178, 0.008, 22.714], [2.422, 5.513, 15.784], [4.003, 8.697, 20.269], [8.114, 2.185, 17.793], [8.532, 10.142, 20.575], [2.925, 3.517, 22.711], [9.435, 0.012, 24.294], [8.139, 5.267, 24.668], [8.141, 1.767, 24.67], [5.702, 8.801, 19.33], [2.885, 5.271, 24.664], [6.89, 8.675, 21.075], [6.066, 3.54, 19.505], [6.766, 8.765, 23.198], [2.92, 7.024, 22.709], [0.4, 3.517, 22.902], [2.888, 1.768, 24.663], [4.177, 7.017, 24.293], [5.329, 1.764, 24.721], [8.086, 6.869, 20.516], [4.542, 0.978, 20.365], [8.139, 8.764, 24.671], [8.003, 3.807, 20.562], [5.519, 3.239, 11.557], [4.079, 5.806, 19.475], [6.429, 3.958, 16.598], [4.876, 9.112, 17.409], [0.444, 4.652, 15.096], [5.594, 7.646, 13.513], [1.344, 6.831, 11.938], [2.712, 0.801, 15.712], [3.567, 6.619, 11.326], [2.464, 6.716, 11.639], [3.467, 3.426, 20.41], [9.804, 8.545, 11.391], [1.613, 4.519, 15.305], [3.842, 8.566, 16.901], [6.48, 1.337, 12.756], [5.356, 6.443, 13.479], [9.89, 10.44, 12.921], [7.253, 9.557, 13.214], [4.824, 5.892, 16.903], [3.548, 8.785, 15.643]]}, "structure_after_r2SCAN": {"cell_angstrom": [10.5, 10.5, 30.0], "elements": "O Si Si Si O O O Si O O O Si Si O Si O Si Si Si O Si O O Si O O O Si Si O O O O O Si O O Si O O Si O O O O Si O O Si O O O O Si O Si O O O Si Si O O Si O O O O O O O O Hf O O Hf O O O O Hf O O Hf Hf O Hf O O O Hf O Hf O O O O O Hf O Hf O O O Hf O O Hf O O Hf Hf O O Hf O O O O Hf Hf O O O O Hf O Hf O O Hf O O O Hf O O O Hf O Hf O O Hf Sr O O O O O O O O C Sr Sr C C O C O Sr O O", "tags": "11100011111001000110111001011001110001011000001100101011000001110010000121212211121221122211111221212111221211112122221122111122221211222222112111111111111111111111", "positions_angstrom": [[-0.589, 1.781, 17.268], [8.869, 1.72, 18.474], [6.323, 7.452, 9.262], [1.159, 3.825, 6.068], [6.919, 7.622, 6.084], [6.469, 1.469, 6.305], [10.014, 4.137, 9.99], [8.947, 3.452, 11.046], [1.62, 1.312, 12.06], [7.76, 10.122, 11.026], [5.441, 8.592, 10.019], [8.874, 3.632, 6.393], [10.361, 4.846, 8.568], [4.458, 2.783, 14.245], [3.841, 4.795, 5.872], [1.033, 4.197, 7.654], [7.846, 0.888, 6.982], [7.343, 0.838, 10.105], [4.706, 10.047, 9.973], [4.77, 3.497, 5.473], [7.339, 6.079, 11.876], [10.177, 0.823, 10.4], [2.242, 7.601, 17.433], [8.081, 8.376, 6.967], [1.217, 0.791, 8.304], [8.092, 4.643, 11.739], [1.856, 8.238, 7.485], [2.92, 10.119, 14.841], [0.653, 10.42, 9.51], [8.982, 2.022, 6.687], [10.392, 9.069, 8.937], [5.977, 5.558, 12.712], [8.082, 7.297, 12.533], [6.532, 1.551, 15.379], [2.26, 1.358, 7.202], [3.602, 4.779, 7.471], [3.718, 9.927, 8.695], [10.452, 1.195, 12.04], [2.317, 4.683, 5.279], [7.775, 2.408, 10.52], [5.342, 1.434, 14.243], [7.567, 8.204, 8.527], [1.594, 2.268, 6.053], [10.159, 4.002, 5.442], [4.715, 6.122, 5.55], [6.066, 3.047, 6.356], [6.585, 1.512, 20.901], [5.688, 0.836, 9.948], [0.318, 7.854, 7.961], [0.245, 6.421, 8.734], [1.559, 9.639, 10.676], [8.157, 9.908, 6.426], [4.461, 0.091, 14.61], [4.162, 3.597, 8.413], [9.825, 2.682, 12.157], [6.137, 2.201, 16.8], [7.372, 3.883, 5.831], [3.384, 2.216, 8.014], [7.768, 0.681, 8.568], [3.17, 9.232, 7.319], [5.41, 7.195, 6.56], [4.063, 3.89, 9.948], [6.85, 6.407, 10.357], [2.382, 10.387, 11.917], [5.585, 6.609, 8.075], [2.811, 0.039, 6.425], [3.884, 10.327, 11.346], [9.612, 7.793, 6.84], [8.996, 4.578, 7.716], [4.389, 8.449, 6.628], [5.712, 3.369, 7.928], [4.267, 5.638, 14.095], [3.265, -0.245, 24.291], [2.357, 9.673, 13.361], [4.737, -0.244, 22.906], [1.793, -0.135, 20.458], [1.972, 8.512, 24.663], [7.258, 6.754, 22.712], [6.211, 10.012, 19.119], [8.438, 8.16, 20.253], [1.412, 1.943, 17.118], [7.261, 3.255, 22.713], [4.881, 1.387, 17.406], [3.265, 3.255, 24.294], [5.849, 5.008, 23.198], [7.244, 4.979, 18.943], [2.072, 5.473, 17.73], [4.732, 6.756, 22.904], [-0.834, 1.505, 24.714], [-0.834, 8.506, 24.716], [5.208, 1.272, 19.353], [2.94, 3.439, 17.308], [-0.48, 4.795, 19.62], [0.815, 3.872, 18.361], [8.865, 0.383, 19.369], [2.012, -0.244, 22.705], [4.413, 8.504, 24.719], [0.743, 8.581, 21.029], [8.517, 3.255, 24.294], [8.583, 5.116, 21.01], [0.599, 5.01, 23.192], [0.567, 6.415, 18.955], [8.976, 2.956, 19.571], [5.758, 6.921, 18.972], [0.602, 1.507, 23.191], [-0.519, 6.758, 22.901], [0.865, 5.014, 21.058], [5.852, 1.505, 23.199], [1.737, 3.269, 14.999], [0.877, 1.43, 21.114], [5.222, 5.01, 18.432], [1.78, 6.924, 20.562], [4.737, 3.256, 22.907], [5.914, 5.083, 21.15], [0.601, 8.508, 23.19], [-0.514, -0.243, 22.9], [-0.836, 5.007, 24.717], [4.41, 5.007, 24.72], [1.729, 0.77, 18.614], [3.734, 4.172, 15.546], [8.515, 6.756, 24.294], [7.263, -0.251, 22.713], [1.799, 5.355, 15.631], [3.096, 8.44, 20.225], [7.307, 1.992, 17.933], [7.655, 9.906, 20.586], [2.01, 3.258, 22.71], [8.52, -0.247, 24.293], [7.224, 5.008, 24.667], [7.226, 1.508, 24.668], [4.84, 8.553, 19.374], [1.97, 5.012, 24.663], [5.998, 8.436, 21.096], [5.19, 3.285, 19.536], [5.851, 8.506, 23.197], [2.006, 6.765, 22.708], [-0.515, 3.258, 22.901], [1.974, 1.508, 24.662], [3.262, 6.757, 24.292], [4.414, 1.505, 24.72], [7.228, 6.618, 20.546], [3.683, 0.697, 20.367], [7.224, 8.505, 24.67], [7.164, 3.546, 20.566], [5.395, 3.214, 11.659], [3.197, 5.572, 19.454], [5.666, 3.766, 16.67], [4.048, 8.901, 17.454], [-0.163, 4.506, 14.864], [5.36, 7.532, 13.61], [1.082, 6.737, 11.844], [2.079, 0.653, 15.701], [3.341, 6.644, 11.319], [2.22, 6.685, 11.586], [2.565, 3.177, 20.408], [9.671, 8.621, 11.433], [1.0, 4.362, 15.119], [3.054, 8.368, 16.862], [6.056, 1.199, 12.853], [5.17, 6.322, 13.522], [9.887, 10.501, 12.898], [6.966, 9.5, 13.229], [4.047, 5.7, 16.934], [2.857, 8.638, 15.596]]}, "run_times": ["melt and quench of 2 cells with the learned potential PET-MAD, 64 runs (164 atoms): 3,120 to 6,365 s each on 4 vCPUs (AMD EPYC, Intel Xeon).", "r²SCAN relaxation, 126 runs (164 atoms): 110 to 1,113 s each on 16 vCPUs (AMD EPYC, Intel Xeon).", "HSE06 single point, 4 runs (164 atoms): 417 to 576 s each on 16 vCPUs (AMD EPYC)."]}